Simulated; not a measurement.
{"material": "amorphous SiO₂/largely crystalline HfO₂ with an oxide layer of Th", "family": "dipole layers between amorphous silica and largely crystalline hafnia", "design": {"dopant": "Th", "codopant": null, "share": 50}, "added_cations_1e14_per_cm2": {"Th": 7.26}, "method": "Learned potentials made this structure. NEP89 quenched the two films, and PET-MAD relaxed them, and then, with every mass set to 25 u, melted the middle of the stack at 5000 K, held it at 3200 K for 4.5 ps, cooled it to 1400 K in 9 ps and then to 100 K, and relaxed it. r²SCAN at 500 eV (PAW, Γ point, dipole correction) then relaxed it for up to 12 steps, towards 0.12 eV/Å. Atoms tagged 0 stayed where the potentials put them, and those tagged 2 moved as one body. The undoped stacks' and crystalline oxides' values were calculated beforehand in the DFT code, with the same PAW files. A threshold shift is the vacuum step of a blank, which is the same stack with a layer of HfO₂, less this stack's.", "check_against_measurements": "This method missed its check: for six elements, differences between mean shifts were 0.32 V off, where 0.25 was allowed and predicting no change gives 0.44. That supports a large change's direction, and not its size. The other quantities are unchecked. No measured shift was compared for Th.", "limits": "There is no silicon channel, gate metal or fixed charge, and the layer was put at the interface by hand. The potentials have no explicit long-range electrostatics. PET-MAD's energies favour large dipoles more than r²SCAN's do, so it probably exaggerates differences between layers. The slab's free faces can set its gap. The melt's height is fixed by an assumed volume for each oxide, which the added thickness mostly repeats.", "note": "This is one small glass. Its step scatters from glass to glass by 0.6 to 1.2 V, depending on the layer, so only the mean of many is a prediction. A state's shares are as the DFT code divides it among the atoms, and another division would give other shares.", "zero_of_the_shifts": "The blank only adds HfO₂ to HfO₂, which should shift nothing, yet its vacuum step lies 0.26 ± 0.05 V from that of the stack with no layer, for an unknown cause. So the zero of these shifts is unsure by about that much, and those from the blank were mostly more negative than the measured ones.", "threshold_shift_of_all_cells_V": {"mean": -0.469, "standard_error": 0.066, "cells": 127, "mean_from_the_stack_with_no_layer": -0.197}, "r2SCAN": {"vacuum_step_hafnia_less_silica_eV": -1.933, "slab_gap_eV": 4.061, "highest_filled_state_shares": {"O": 0.93, "Si": 0.01, "Hf": 0.02, "Th": 0.04}, "lowest_empty_state_shares": {"O": 0.4, "Si": 0.0, "Hf": 0.6, "Th": 0.0}, "threshold_shift_V": 0.273, "largest_force_left_eV_per_angstrom": 0.106, "dopants": {"Th": {"effective_coordination_number": 5.28, "oxygen_bond_angstrom": 2.318, "share_of_its_oxygens_on_Si": 0.44, "share_of_its_oxygens_on_Hf": 0.5}}, "Si_O_Si_bridges": 41, "oxygens_on_one_Si": 14, "O_O_bonds": 0}, "structure_from_the_learned_potentials": {"cell_angstrom": [10.5, 10.5, 30.0], "elements": "O O O O O O Si O O O O Si O Si O O O O O O Si Si O O O Si O O Si Si O O Si O O O Si Si O O O Si O Si O Si O O O O O Si Si Si O O Si Si O Si O Si O Si O O O Si O O O Si O Hf Hf O O Hf O Hf Hf O O Hf O O Hf O O O O O Hf Hf Hf O O O O O O Hf O Hf O O O Hf O Hf O Hf Hf Hf O O Hf O O O O O O Hf O O O O O O O O Hf O O O Hf Hf O O Hf Hf O O Th Th Th O Th O O O O O O O O O Th O Th Th Th O O O O O", "tags": "011100101001001010101011100101000010110010110100011001110010010011011101122211221122222221111111222122221222111221111121211112221121122121222111111111111111111111111111", "positions_angstrom": [[5.513, 0.102, 5.736], [9.457, 0.803, 10.018], [9.533, 9.254, 13.718], [6.534, 6.755, 10.211], [1.048, 9.253, 6.5], [4.401, 6.578, 8.624], [4.317, 3.552, 9.875], [0.268, 1.223, 5.695], [4.667, 2.207, 10.672], [9.171, 1.807, 7.681], [7.974, 6.078, 5.567], [4.638, 0.661, 11.031], [6.774, 4.021, 6.545], [9.333, 6.546, 8.308], [8.398, 0.506, 12.456], [2.059, 8.61, 8.813], [9.768, 8.943, 11.085], [5.366, 3.629, 8.627], [9.173, 6.472, 9.918], [2.837, 3.448, 9.186], [5.318, 7.543, 9.516], [8.251, 4.642, 6.345], [4.301, 4.66, 11.081], [8.863, 4.984, 14.187], [8.467, 0.73, 15.183], [6.03, 10.327, 8.75], [4.247, 4.987, 6.582], [6.027, 0.074, 10.35], [10.263, 1.562, 8.833], [2.848, 8.886, 10.248], [8.074, 7.434, 7.754], [4.642, 2.486, 6.328], [9.298, 1.867, 6.061], [9.106, 3.44, 5.623], [4.333, 3.183, 13.34], [2.879, 0.58, 6.235], [8.212, 10.21, 13.946], [1.177, 1.893, 12.781], [4.71, 0.629, 8.209], [7.489, 8.835, 5.64], [1.138, 7.743, 14.11], [4.408, 0.924, 6.619], [1.903, 8.311, 11.396], [10.399, 8.541, 14.902], [7.22, 0.104, 7.696], [4.053, 1.66, 13.746], [5.75, 8.758, 8.513], [9.016, 5.047, 7.735], [2.831, 7.26, 6.679], [0.547, 0.59, 12.049], [3.278, 10.443, 10.478], [1.318, 0.357, 6.615], [1.547, 7.996, 7.406], [1.494, 3.734, 10.206], [4.686, 0.589, 12.652], [1.123, 5.26, 10.612], [7.268, 7.373, 6.32], [4.265, 6.544, 7.002], [8.302, 6.838, 12.216], [5.257, 3.793, 7.014], [1.049, 0.831, 8.152], [7.825, 6.05, 10.875], [5.643, 7.14, 6.36], [7.098, 10.354, 6.084], [2.421, 1.419, 13.732], [4.269, 8.135, 10.572], [0.276, 7.023, 7.688], [9.667, 10.496, 11.417], [5.817, 5.339, 13.132], [0.274, 2.977, 9.448], [8.124, 0.929, 5.423], [4.365, 4.706, 12.743], [5.513, 7.629, 17.266], [0.51, 1.8, 24.146], [0.51, 7.055, 24.145], [5.763, 2.954, 24.568], [4.592, 7.405, 14.711], [9.139, 3.044, 19.062], [9.264, 8.205, 24.569], [9.261, 9.64, 23.041], [9.568, 8.357, 19.247], [9.295, 1.773, 20.679], [2.255, 8.203, 24.571], [7.51, 7.057, 24.15], [7.51, 0.551, 22.56], [4.009, 0.551, 22.558], [2.26, 4.39, 23.048], [5.76, 8.205, 24.577], [9.26, 5.763, 24.518], [6.214, 6.875, 19.608], [4.37, 2.18, 19.233], [4.076, 5.229, 18.586], [5.682, 8.825, 18.864], [2.353, 8.606, 18.618], [7.71, 0.444, 20.39], [9.218, 7.019, 17.915], [7.514, 3.277, 22.753], [4.01, 5.802, 22.563], [0.513, 5.794, 22.565], [3.833, 10.022, 18.668], [0.512, 3.268, 22.756], [4.01, 7.053, 24.149], [5.757, 0.513, 24.515], [2.259, 9.638, 23.04], [0.027, 2.448, 13.807], [0.51, 8.518, 22.746], [2.263, 5.761, 24.519], [5.762, 4.394, 23.044], [6.897, 9.282, 14.257], [3.823, 0.69, 20.387], [1.046, 7.273, 19.469], [5.76, 9.642, 23.045], [9.264, 4.392, 23.047], [7.58, 5.698, 20.497], [5.508, 3.777, 16.966], [9.202, 6.963, 20.654], [6.025, 5.541, 17.698], [5.734, 10.161, 20.733], [2.258, 2.95, 24.576], [9.022, 3.025, 16.902], [4.011, 3.276, 22.759], [2.122, 1.924, 20.382], [2.218, 9.885, 20.869], [4.18, 5.939, 20.424], [7.652, 4.697, 18.724], [9.259, 0.51, 24.513], [4.011, 8.525, 22.76], [0.509, 0.544, 22.561], [9.226, 4.414, 20.873], [9.389, 9.783, 20.91], [7.509, 5.804, 22.565], [2.774, 8.153, 16.685], [2.617, 6.685, 15.004], [9.26, 2.953, 24.573], [5.758, 5.763, 24.518], [0.584, 9.707, 18.785], [7.51, 1.807, 24.142], [0.421, 5.654, 20.401], [7.509, 8.525, 22.759], [2.259, 0.508, 24.512], [4.009, 1.803, 24.144], [0.541, 0.663, 20.338], [2.342, 4.92, 20.77], [1.407, 5.571, 16.064], [0.179, 1.417, 16.152], [2.648, 3.314, 18.517], [8.314, 3.256, 13.032], [1.695, 2.936, 11.649], [6.643, 1.999, 16.52], [7.695, 9.291, 19.138], [9.342, 7.402, 15.323], [4.649, 1.128, 15.16], [3.86, 7.786, 19.767], [0.268, 4.475, 18.762], [7.504, 1.747, 18.874], [3.112, 5.515, 13.425], [0.416, 9.672, 15.904], [2.035, 2.353, 16.664], [4.771, 9.328, 15.724], [7.239, 5.796, 16.161], [7.094, 6.79, 14.207], [9.662, 5.422, 16.487], [0.256, 7.067, 11.769], [0.156, 1.751, 18.546], [6.903, 2.779, 14.449], [6.006, 10.244, 17.267], [5.77, 4.74, 20.973], [7.834, 4.481, 11.15]]}, "structure_after_r2SCAN": {"cell_angstrom": [10.5, 10.5, 30.0], "elements": "O O O O O O Si O O O O Si O Si O O O O O O Si Si O O O Si O O Si Si O O Si O O O Si Si O O O Si O Si O Si O O O O O Si Si Si O O Si Si O Si O Si O Si O O O Si O O O Si O Hf Hf O O Hf O Hf Hf O O Hf O O Hf O O O O O Hf Hf Hf O O O O O O Hf O Hf O O O Hf O Hf O Hf Hf Hf O O Hf O O O O O O Hf O O O O O O O O Hf O O O Hf Hf O O Hf Hf O O Th Th Th O Th O O O O O O O O O Th O Th Th Th O O O O O", "tags": "011100101001001010101011100101000010110010110100011001110010010011011101122211221122222221111111222122221222111221111121211112221121122121222111111111111111111111111111", "positions_angstrom": [[5.513, 0.102, 5.736], [9.454, 0.779, 9.989], [9.798, 9.099, 13.603], [6.534, 6.715, 10.159], [1.048, 9.253, 6.5], [4.401, 6.578, 8.624], [4.328, 3.495, 9.86], [0.268, 1.223, 5.695], [4.622, 2.131, 10.643], [9.171, 1.807, 7.681], [7.974, 6.078, 5.567], [4.649, 0.588, 11.008], [6.774, 4.021, 6.545], [9.333, 6.546, 8.308], [8.582, 0.394, 12.422], [2.059, 8.61, 8.813], [9.813, 8.865, 10.948], [5.366, 3.629, 8.627], [9.186, 6.463, 9.904], [2.837, 3.448, 9.186], [5.32, 7.54, 9.509], [8.251, 4.642, 6.345], [4.452, 4.59, 11.058], [9.39, 4.907, 13.796], [8.783, 0.482, 15.159], [6.03, 10.327, 8.75], [4.247, 4.987, 6.582], [6.063, 0.062, 10.344], [10.263, 1.562, 8.833], [2.836, 8.828, 10.27], [8.074, 7.434, 7.754], [4.642, 2.486, 6.328], [9.298, 1.867, 6.061], [9.106, 3.44, 5.623], [4.468, 3.041, 13.292], [2.879, 0.58, 6.235], [8.468, 10.062, 13.871], [1.312, 1.765, 12.657], [4.71, 0.629, 8.209], [7.489, 8.835, 5.64], [1.272, 7.461, 14.089], [4.408, 0.924, 6.619], [1.916, 8.239, 11.424], [10.564, 8.331, 14.829], [7.22, 0.104, 7.696], [4.169, 1.54, 13.716], [5.75, 8.758, 8.513], [9.016, 5.047, 7.735], [2.831, 7.26, 6.679], [0.694, 0.483, 11.887], [3.28, 10.386, 10.48], [1.318, 0.357, 6.615], [1.547, 7.996, 7.406], [1.521, 3.699, 10.198], [4.778, 0.467, 12.623], [1.127, 5.199, 10.64], [7.268, 7.373, 6.32], [4.265, 6.544, 7.002], [8.252, 6.834, 12.159], [5.257, 3.793, 7.014], [1.049, 0.831, 8.152], [7.828, 6.028, 10.813], [5.643, 7.14, 6.36], [7.098, 10.354, 6.084], [2.53, 1.265, 13.649], [4.282, 8.107, 10.586], [0.276, 7.023, 7.688], [9.778, 10.403, 11.316], [6.091, 5.073, 13.1], [0.264, 2.959, 9.483], [8.124, 0.929, 5.423], [4.599, 4.557, 12.698], [6.123, 7.374, 16.858], [1.12, 1.565, 23.786], [1.121, 6.82, 23.784], [6.373, 2.718, 24.208], [4.874, 7.377, 14.439], [9.682, 2.81, 18.788], [9.874, 7.97, 24.209], [9.871, 9.405, 22.681], [10.152, 8.057, 18.912], [9.878, 1.544, 20.408], [2.866, 7.968, 24.211], [8.12, 6.821, 23.79], [8.12, 0.316, 22.2], [4.62, 0.316, 22.198], [2.871, 4.154, 22.688], [6.371, 7.969, 24.217], [9.871, 5.527, 24.158], [6.802, 6.64, 19.234], [5.084, 1.88, 18.764], [4.528, 5.194, 18.282], [6.308, 8.585, 18.495], [2.92, 8.39, 18.478], [8.32, 0.178, 20.049], [9.739, 6.583, 17.724], [8.124, 3.042, 22.393], [4.621, 5.567, 22.203], [1.124, 5.558, 22.205], [4.43, 9.775, 18.268], [1.122, 3.033, 22.396], [4.62, 6.818, 23.789], [6.368, 0.278, 24.155], [2.87, 9.403, 22.679], [0.164, 2.3, 13.677], [1.12, 8.282, 22.386], [2.873, 5.525, 24.159], [6.372, 4.158, 22.684], [7.13, 9.171, 14.116], [4.442, 0.479, 19.957], [1.65, 6.965, 19.131], [6.37, 9.406, 22.685], [9.874, 4.156, 22.687], [8.19, 5.485, 20.121], [5.656, 3.605, 16.742], [9.817, 6.726, 20.37], [6.49, 5.296, 17.423], [6.344, 9.918, 20.357], [2.869, 2.715, 24.216], [9.49, 2.853, 16.618], [4.621, 3.041, 22.398], [2.732, 1.656, 19.809], [2.838, 9.638, 20.494], [4.769, 5.768, 20.132], [8.085, 4.352, 18.431], [9.87, 0.275, 24.153], [4.622, 8.289, 22.4], [1.12, 0.309, 22.201], [9.792, 4.178, 20.526], [9.992, 9.524, 20.562], [8.12, 5.568, 22.205], [3.205, 7.995, 16.497], [2.917, 6.58, 14.885], [9.871, 2.717, 24.213], [6.369, 5.527, 24.157], [1.17, 9.421, 18.528], [8.121, 1.572, 23.782], [1.036, 5.343, 20.033], [8.12, 8.29, 22.398], [2.869, 0.273, 24.152], [4.62, 1.568, 23.784], [1.119, 0.437, 19.97], [2.952, 4.682, 20.466], [1.893, 5.33, 15.953], [0.527, 1.184, 15.902], [3.388, 3.167, 17.964], [8.474, 3.192, 12.827], [1.825, 2.86, 11.595], [7.027, 1.832, 16.436], [8.31, 9.024, 18.774], [9.429, 7.261, 15.223], [4.816, 1.04, 15.115], [4.531, 7.638, 19.543], [0.875, 4.099, 18.473], [8.044, 1.501, 18.601], [3.392, 5.398, 13.367], [0.648, 9.393, 15.848], [2.426, 2.167, 16.36], [5.044, 9.258, 15.559], [7.673, 5.296, 15.859], [7.208, 6.698, 14.186], [10.09, 5.125, 16.081], [0.235, 6.989, 11.783], [0.482, 1.344, 18.192], [7.242, 2.563, 14.364], [6.549, 10.044, 16.953], [6.359, 4.544, 20.627], [7.916, 4.45, 11.006]]}, "run_times": ["melt and quench of 2 cells with the learned potential PET-MAD, 64 runs (168 atoms): 2,776 to 5,001 s each on 4 vCPUs (AMD EPYC, Intel Xeon).", "r²SCAN relaxation, 127 runs (168 atoms): 162 to 802 s each on 16 vCPUs (AMD EPYC, Intel Xeon).", "HSE06 single point, 4 runs (168 atoms): 509 to 933 s each on 16 vCPUs (AMD EPYC, Intel Xeon)."]}